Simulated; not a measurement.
{"formula": "Y2AlVO6", "space_group": "P2_1/c", "property": "dielectric response", "method": {"name": "r²SCAN+U (U = 1 eV on V) finite displacements for the vibrations and the Born charges, by forces and Berry phases, and HSE06 perturbation theory for the electronic permittivity, at 0 K, in its magnetic order and averaged over that order's domains", "program": "dft", "known_error": "In our tests of this method on magnetic insulators in which HSE06 gave a value, most of them with a U, the electronic permittivity was typically 5% from the measured one (12 crystals, whose mean errors reached 10%), and the static one typically 7% (15, many measured at room temperature, whose mean errors reached 21%)."}, "notes": ["Perturbation theory here doesn't take r²SCAN with spin, so the electronic permittivity is HSE06's, on the same structure.", "The indices and the reflectance, at normal incidence, hold well below the gap and above the vibrations, and the polarisability is by Clausius and Mossotti's relation. A single permittivity is a mean over directions, and the single index and the reflectance follow from the mean electronic permittivity. The principal indices are listed lowest first, and the birefringence is their spread.", "Tensors have x along a and y in the plane of a and b, and a Born tensor is that of the atom at its site's listed position, with a row for each direction of the field. An element's sites are numbered in the structure's order.", "The listed frequencies are harmonic, at Γ and transverse, with each degenerate set given once. Stability away from Γ wasn't calculated.", "The remaining notes are on the crystal's structure and ground state.", "In our tests on oxides, the gap in r²SCAN with a U missed measured ones by 0.5 eV on average, and was about as often too wide as too narrow.", "r²SCAN+U can choose the wrong magnetic order, or give one to a crystal that really has none."], "caution": "The crystal's structure or ground state is in some doubt; see the notes after the results.", "values": {"static_permittivity": 17.5, "electronic_permittivity": 4.12, "ionic_permittivity": 13.4, "refractive_index": 2.03, "principal_refractive_indices": [2.024, 2.029, 2.038], "birefringence": 0.014, "reflectance_below_the_gap": 0.116, "electronic_polarisability_Å3_per_formula_unit": 13.1, "static_permittivity_tensor": [[17.5, 0, -0.4], [0, 16.6, 0], [-0.4, 0, 18.4]], "electronic_permittivity_tensor": [[4.11, 0, 0.01], [0, 4.15, 0], [0.01, 0, 4.1]], "born_charges_e": [{"site": "Y", "mean": 3.89, "tensor": [[4.0, 0.14, 0.11], [0.14, 3.96, 0.07], [-0.06, 0.21, 3.72]]}, {"site": "Al", "mean": 3.37, "tensor": [[3.27, 0.09, -0.21], [-0.14, 3.43, 0.05], [0.15, 0.05, 3.41]]}, {"site": "V", "mean": 3.23, "tensor": [[2.85, 0.43, -0.21], [0.55, 3.35, 0.04], [-0.05, 0.07, 3.49]]}, {"site": "O1", "mean": -2.33, "tensor": [[-2.42, 0.23, 0.08], [0.18, -2.44, -0.02], [-0.03, -0.05, -2.13]]}, {"site": "O2", "mean": -2.43, "tensor": [[-2.33, -0.39, -0.18], [-0.39, -2.82, -0.29], [-0.14, -0.27, -2.15]]}, {"site": "O3", "mean": -2.43, "tensor": [[-2.31, 0.26, 0.2], [0.27, -2.09, 0.05], [0.18, 0.14, -2.89]]}], "infrared_active_frequencies_cm-1": [117, 154, 169, 200, 210, 216, 226, 249, 267, 307, 324, 341, 342, 352, 366, 378, 386, 404, 407, 428, 452, 457, 458, 477, 489, 523, 552, 565, 582, 589, 602, 607, 627], "permittivity_that_each_adds": [0.0, 0.11, 0.2, 2.52, 0.07, 2.22, 0.19, 1.27, 0.22, 0.26, 0.01, 0.67, 0.48, 0.4, 0.62, 0.44, 0.52, 0.08, 0.23, 0.07, 0.93, 0.79, 0.43, 0.21, 0.01, 0.02, 0.01, 0.01, 0.04, 0.09, 0.17, 0.08, 0.01], "other_optical_frequencies_cm-1": [145, 149, 176, 183, 202, 216, 264, 274, 302, 334, 354, 356, 399, 421, 447, 471, 472, 490, 509, 521, 548, 668, 689, 717], "highest_polar_longitudinal_frequency_cm-1": 747}, "structure": {"cell": {"a": 5.244, "b": 5.482, "c": 9.107, "beta": 124.97}, "sites": [["Y", "4e", 0.2314, 0.0631, 0.749], ["Al", "2a", 0, 0, 0], ["V", "2d", 0.5, 0, 0.5], ["O", "4e", 0.1319, 0.211, 0.4459], ["O", "4e", 0.2475, 0.6963, 0.4502], ["O", "4e", 0.3438, 0.0309, 0.2441]], "relaxed_in": "r²SCAN+U (U = 1 eV on V)", "starting_structure": "a calculated one from the Alexandria database"}, "ground_state": {"method": "r²SCAN+U", "program": "dft", "energy_above_hull_meV_per_atom": 6, "magnetic_order": "antiferromagnetic", "kind_of_order_is_decided_in_this_method": false}, "notes_on_the_results": {"notes": ["Of the 13.4 that the ions add to the mean permittivity, 2.52 comes from the vibration at 200 cm⁻¹ (kinetic energy 49% O and 36% Y), 2.22 from that at 216 cm⁻¹ (44% Y, 34% O and 17% V) and 1.27 from that at 249 cm⁻¹ (47% Y, 24% O and 21% V). The lowest vibration that adds 0.1 or more is at 154 cm⁻¹ (80% Y), and adds 0.11. The polar vibrations' mean frequency, weighted by what each adds and taken over inverse squares, is 263 cm⁻¹.", "The lowest optical vibration's kinetic energy is 79% Y and 13% O, and the highest one's 100% O.", "The structure's symmetry forbids piezoelectricity.", "For comparison, the crystal was relaxed again and calculated wholly in PBEsol, with a U of 2.4 eV on V. Its volume there is 1.0% smaller. Its gap on the k-mesh is then 1.51 eV. That gives a mean electronic permittivity of 4.77 and a static one of 18.0, with the lowest vibration at 115 cm⁻¹. That relaxation, and any run in PBEsol with phonons or Berry phases, count in this record's times, but not in its values.", "The remaining notes are on the crystal's structure and ground state.", "The magnetic order is undecided, since the lowest states are too close to rank with confidence.", "The gap depends on the order: in r²SCAN+U and on the same k-points, another state, with a net moment of 2.0 μB per formula unit, has a gap that is 0.19 eV narrower."]}, "run_times": {"this_property": ["r²SCAN+U finite-difference Γ-point phonons with their ground state (40 atoms, 36 k-points, spin-polarised): 61 min on 16 vCPUs (Intel Xeon).", "r²SCAN+U single point with Berry-phase polarisation, 61 runs (40 atoms, 72 k-points, spin-polarised): 35 s to 5.0 min each on 16 vCPUs, summing to 2.3 h.", "HSE06 single point (40 atoms, 12 k-points, spin-polarised): 16 min on 16 vCPUs (AMD EPYC).", "HSE06 DFPT permittivity and Born charges with their ground state (40 atoms, 12 k-points, further k-points of its own for the field's response, spin-polarised): 14 min on 32 vCPUs (Intel Xeon).", "PBEsol+U single point, 2 runs (40 atoms, 24 k-points, spin-polarised): 34 to 47 s each on 4 vCPUs (AMD EPYC).", "PBEsol+U single point (40 atoms, 96 k-points, spin-polarised): 34 s on 16 vCPUs (AMD EPYC).", "PBEsol+U search for the lowest filling of the orbitals (40 atoms, 6 k-points, spin-polarised, light settings): 4.3 min on 4 vCPUs (AMD EPYC).", "PBEsol+U relaxation (40 atoms, 24 k-points, spin-polarised, 6 steps): 33 s on 16 vCPUs (AMD EPYC).", "PBEsol+U single point with band energies, 3 runs (40 atoms, 96 k-points, spin-polarised): from 47 s (bands at 22 k-points) to 73 s (bands at 69 k-points) on 16 vCPUs (AMD EPYC), summing to 3.1 min.", "PBEsol+U DFPT Γ-point phonons, permittivity and Born charges with their ground state (40 atoms, 36 k-points, 144-point k-mesh for the field's response in a reduced basis, spin-polarised): 2.7 h on 16 vCPUs (AMD EPYC).", "Together these used 109 vCPU-hours."]}}